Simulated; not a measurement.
{"formula": "CaLaPdSi3", "space_group": "Fmmm", "property": "optical response and colour of a metal", "method": {"name": "r²SCAN", "program": "dft", "known_error": "In our tests on 21 metals, its reflectance near 633 nm missed the measured one by 4 percentage points in the median, but by 19 to 28 in copper, TiN and AuAl₂, and in an earlier test by 38 in VN."}, "notes": ["The spectrum is that of independent particles, without local fields or spin–orbit coupling. The free electrons' damping isn't calculated, but taken as 0.1 eV. The transitions between bands are smeared by 0.1 eV, and their lifetimes, which would smooth peaks and dips, are left out.", "A reflectance is a flat surface's at normal incidence, and the colour is that of its mirror reflection in daylight. They and ε are means over polarisations. The film is free-standing and has that mean ε, and the sunlight is AM1.5G. The sphere is far smaller than the wavelength, and a value for a range is a mean over photon energy. The dip is the lowest clear local minimum from 390 to 750 nm, and its place is only rough.", "r²SCAN misplaces the f levels of La, so the transitions from or to them are unreliable.", "The lowest plasmon is taken as the first energy at which ε₁ rises through zero with an ε₂ under 2, or under 5 if that zero is sharp. The strongest peak of energy loss can lie far higher. Over 8 eV ε₁ often grazes zero, so the plasmon can be many eV wide, and another zero could have counted. Its energy hasn't been tested against measurement."], "values": {"unscreened_plasma_energy_of_free_electrons_eV": 1.91, "least_unscreened_plasma_energy_over_polarisations_eV": 1.58, "polarisation_of_plasmon_and_onset": "along a", "lowest_plasmon_eV": 14.02, "interband_onset_eV": null, "reflectance_percent": {"450 nm": 44, "550 nm": 48, "633 nm": 45, "650 nm": 45}, "permittivity_at_633_nm": {"ε1": 9.7, "ε2": 18}, "dip_in_reflectance": {"wavelength_nm": 720, "reflectance_percent": 43}, "interband_ε2": {"0.5 eV": 24, "0.75 eV": 22, "1 eV": 24, "1.25 eV": 20, "1.5 eV": 16, "2 eV": 19, "3 eV": 14, "5 eV": 8.1}, "colour_CIELAB": {"L*": 74, "a*": -3, "b*": 3, "C*": 4}, "sunlight_absorbed_by_an_opaque_piece_percent": 53, "daylight_through_a_10_nm_film_percent": 25, "width_of_hyperbolic_range_eV": 0.0, "absorption_of_a_small_sphere_in_water_um2_per_um3": {"400 to 700 nm": 13, "700 to 1350 nm": 5.6}, "mean_interband_ε2_from_800_to_2500_nm": 21}, "structure": {"cell": {"a": 8.304, "b": 8.713, "c": 14.234}, "sites": [["Ca", "8f", 0.25, 0.25, 0.25], ["La", "8h", 0, 0.2529, 0], ["Pd", "8i", 0, 0, 0.1659], ["Si", "8i", 0, 0, 0.3332], ["Si", "16n", 0.247, 0, 0.4162]], "relaxed_in": "r²SCAN", "starting_structure": "a guess, made by putting other elements into another crystal's structure, and relaxing or resizing it with learned potentials"}, "ground_state": {"method": "r²SCAN", "program": "dft", "energy_above_hull_meV_per_atom": 0, "magnetic_order": "none"}, "notes_on_the_results": {"notes": ["The free electrons' plasma energy is 1.91 eV (2.4 along a, 1.6 along b and 1.7 along c). The plasmon is given for light polarised along a, where the crystal conducts best. That polarisation's ε₁ first rises through zero at 0.45 eV, but with an ε₂ of 28 that is too damped to count as a plasmon. The lowest zero that is sharp, or has little loss, is the plasmon at 14.02 eV.", "Up to 8 eV, the mean ε₂ of the transitions between bands has local peaks of 27 at 0.9 eV and 19 at 2.1 eV. For light polarised along a, the ε₂ of the transitions between bands is already over 1 at 0.3 eV, the lowest energy that is looked at, so no onset is given. A clear window, in which it stays under 1 just above the plasmon, is looked for only where the plasmon lies under 5 eV.", "At 633 nm, by axis, ε is 14 + 24i along a, 7.7 + 7.8i along b and 6.9 + 23i along c. Depending on the polarisation, it reflects 52% along a, 32% along b and 52% along c, a contrast of 20 points.", "The absorption of a small sphere of it in water has no strong, clear peak between 0.5 and 5 eV, but rises to 54 μm² per μm³ by 5 eV. The sphere's plasmon needs ε₁ near −3.5 and a small ε₂.", "From 3.09 eV to 6.04 eV, ε₁ is negative for one polarisation and positive for another, and that is the widest of several such stretches. But to count as hyperbolic it has to be larger in size than ε₂ in both, and no such range is 0.05 eV wide. Within that stretch it comes nearest at 5.32 eV, where ε is −2.3 + 8.2i along a, 2.1 + 7.0i along b and −2.7 + 8.4i along c."]}, "run_times": {"this_property": ["r²SCAN single point with independent-particle optics (12 atoms, 243 k-points, 118 empty bands, k·p interpolation between the k-points): 52 min on 4 vCPUs (AMD EPYC)."]}}